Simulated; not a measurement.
{"step": "cyclo[CH(SiH3)CHCHCHCH]* → cyclo[CH(SiH2)CHCHCHCH]* + H*", "face": "NiSi(010)", "about": "Part of a network of reactions for the thermal atomic layer deposition of NiSi on itself. The slab was cut from the crystal at rev-vdW-DF2's lattice (a = 5.156, b = 3.364, c = 5.600 Å), and is 6.7 Å thick, with its lowest 40% of atoms held and Ni and Si outermost. In rev-vdW-DF2 its surface energy is 16% above that of the lowest face that was tried, (111), at chemical potentials midway between those of the film's equilibria with its two neighbouring solids. In rev-vdW-DF2's tests of this slab with Cl, CO and an adatom, a finer k-mesh than the energies' moved an energy of adsorption by up to 0.01 eV (0.9%), a wider cell (where the site was the same) by 0.05 eV (3.9%), and more held layers by 0.03 eV (2.3%), where the percentages are of those energies' mean size. Large adsorbates in the wide cell also shift the top atoms sideways, by up to 0.5 Å, which those tests don't cover. ", "method": "Plane-wave PAW DFT in our DFT code. rev-vdW-DF2 made the structures and vibrations, from starts that learned potentials proposed, and r²SCAN+rVV10, optB88-vdW and RPBE are single points on those structures. optB88-vdW is close kin to rev-vdW-DF2, so their agreement shows little, and RPBE has no dispersion, so it binds large fragments too weakly. A star marks what is adsorbed. Each fragment is alone in its cell on a clean face, where a film that grows is crowded and rough. Energies are electronic, with no zero-point energy unless they say so. The slab is Ni40Si40, with its lowest 32 atoms held, in a cell of 1.16 nm² by 25 Å, with a dipole correction. Its k-mesh is 2×2 shifted for structures and 3×3 shifted for energies, which are extrapolated from a Gaussian smearing of 0.2 eV. Each energy had a search for lower electronic states. rev-vdW-DF2's also tested for a magnet, and the other methods have spin only where it found one. Wavenumbers are with the slab held still, so by the reduced mass the stretch of a bond to one of its atoms is too low, by up to about half where that atom is much the lighter. Reactants and products are each at their lowest found, and apart, from runs that aren't among those timed here. For a metal complex that any cycle doses, a whole silane, H2, O2, O3 and N2O, that is only among the forms in which it lands from the gas. Free molecules and solids were relaxed in rev-vdW-DF2 too, in cells and meshes of their own, and each method has one cutoff for them and the slab. Atoms count as bonded within 1.22 times the sum of their covalent radii plus 0.1 Å, and hollows of different stacking aren't told apart.", "search": "The learned potential PET-MAD began 18 scans and 40 guesses with the bonds half made, and refined the lowest, which it also tried at 24 other places. Another learned potential climbed from 32 copies of the lowest tops. DFT tried 2 of the lowest paths, and a lower one may exist. Moves between sites and conformers are taken to be faster than the step. One calculator jumped between all these structures, which is the likely cause of any warning on its trajectory's energy.", "known_errors": ["Against 15 barriers of small molecules on Ru, Rh, Ir and NiAl, derived from measurements (three are those of functionals that match molecular beams, one of them RPBE), the mean absolute error was 0.41 eV (46% of the mean size) in rev-vdW-DF2, 0.50 (55%) in r²SCAN+rVV10, 0.35 (39%) in optB88-vdW and 0.16 (18%) in RPBE. On average rev-vdW-DF2 put the 7 from the gas 0.56 eV (77%) too low, the 5 splittings on the surface 0.29 eV (31%) too low and the 3 recombinations 0.28 eV (22%) too high. In rev-vdW-DF2, 29 differences between them of over 0.2 eV (0.87 on average) were 58% off, and 86% had the right sign. So rev-vdW-DF2 missed our pass mark (0.2 eV and 25%, with differences under 50% off and 85% right in sign). RPBE met it. Trends between faces are barely tested. No measured case had a halogen, a precursor or a large ligand, or was on Mo or a silicide.", "A random 162 steps were searched again on PET-MAD alone, about three times as hard and from another seed. In rev-vdW-DF2 its top was over 0.1 eV lower (about 14% of a typical barrier) in 24, and that much higher in 11. Only 10 of the lower ones were converged saddles that lead to the products, and those were at most 0.5 eV lower.", "As a test of the program alone, VASP made r²SCAN+rVV10 single points on the same structures for 1099 steps of smaller fragments without spin. Its barriers differed from our DFT code's by a mean 0.004 eV (0.6% of their mean size), and by at most 0.03."], "outcome": "The top is a saddle that was converged on DFT's forces, with a negative curvature along its mode. DFT relaxations from its two sides gave the structures before and after it. Those could stop at 0.05 eV/Å, so either may be a shelf and no true minimum.", "top_above_the_reactants_eV": {"rev-vdW-DF2": 0.08, "r²SCAN+rVV10": 0.12, "optB88-vdW": 0.09, "RPBE": 0.1, "range": "0.04 eV, of values near zero (0.04 eV without RPBE)"}, "top_above_the_free_molecule_eV": {"rev-vdW-DF2": -2.6, "r²SCAN+rVV10": -3.07, "optB88-vdW": -2.37, "RPBE": -0.93, "range": "2.14 eV, 95% of their mean size (0.70 eV without RPBE)", "signs": "agree"}, "reaction_energy_eV": {"rev-vdW-DF2": -0.44, "r²SCAN+rVV10": -0.5, "optB88-vdW": -0.47, "RPBE": -0.42, "range": "0.08 eV, 17% of their mean size (0.06 eV without RPBE)", "signs": "agree"}, "rates": {"about": "By transition-state theory, at kT/h over the highest in free energy of the top and the two sides, with no tunnelling, diffusion or count of equivalent paths. Where two fragments meet, a constant is per site, and is to be multiplied by both coverages. The adsorbate's atoms vibrate harmonically on a rigid slab, with imaginary modes and those under 50 cm⁻¹ raised to that, which understates the entropy of what is loosely bound.", "°C": [200, 300, 400], "forward": {"rev-vdW-DF2_zero_point_change_to_the_top_eV": -0.05, "rev-vdW-DF2_prefactor_over_the_top_at_300_°C_per_s": "9.1e+12", "log10_rate_constant_per_s": {"rev-vdW-DF2": [12.5, 12.6, 12.7], "r²SCAN+rVV10": [12.2, 12.3, 12.5], "optB88-vdW": [12.5, 12.6, 12.7], "RPBE": [12.3, 12.5, 12.6], "range": [0.3, 0.3, 0.2], "range_without_RPBE": [0.3, 0.3, 0.2]}}, "backward": {"rev-vdW-DF2_zero_point_change_to_the_top_eV": -0.05, "rev-vdW-DF2_prefactor_over_the_top_at_300_°C_per_s": "8.1e+12", "log10_rate_constant_per_s": {"rev-vdW-DF2": [7.8, 8.8, 9.4], "r²SCAN+rVV10": [6.8, 7.9, 8.7], "optB88-vdW": [7.5, 8.5, 9.2], "RPBE": [7.8, 8.7, 9.4], "range": [1.0, 0.9, 0.7], "range_without_RPBE": [1.0, 0.9, 0.7]}}, "from_the_gas": {"about": "Of an ideal gas that is trapped at every collision, and then either leaves or takes this step, on 15 sites a nm².", "collisions_per_site_and_s_at_10_Pa": [8200.0, 7500.0, 6900.0], "log10_chance_per_collision": {"rev-vdW-DF2": [0.0, 0.0, 0.0], "r²SCAN+rVV10": [0.0, 0.0, 0.0], "optB88-vdW": [0.0, 0.0, 0.0], "RPBE": [0.0, 0.0, -0.3], "range": [0.0, 0.0, 0.3], "range_without_RPBE": [0.0, 0.0, 0.0]}}}, "in_rev-vdW-DF2": {"apart": {"cyclo[CH(SiH3)CHCHCHCH]*": "Si to 2 Ni; H to 1 Ni (×2); C to 1 Si (×2); C to 1 Ni (×2)", "H*": "H to 1 Si", "cyclo[CH(SiH2)CHCHCHCH]*": "Si to 2 Ni; H to 1 Ni; C to 1 Si (×2); C to 1 Ni (×2)"}, "along_the_path": {"before": {"eV_against_the_top_on_the_structures_mesh": -0.08, "parting_Si1–H4_Å": 1.72, "bonded": "Si to 2 Ni; H to 1 Ni (×2); C to 1 Si (×2); C to 1 Ni (×2)"}, "top": {"eV_against_the_top_on_the_structures_mesh": 0.0, "parting_Si1–H4_Å": 2.17, "bonded": "Si to 2 Ni; H to 1 Ni (×2); C to 1 Si (×2); C to 1 Ni (×2)"}, "after": {"eV_against_the_top_on_the_structures_mesh": -0.17, "parting_Si1–H4_Å": 2.81, "bonded": "Si to 2 Ni; H to 1 Ni; H to 2 Ni; C to 1 Si (×2); C to 1 Ni (×2)"}}, "at_the_top": {"bonds_to_the_slab_Å": {"Si1–Ni(s)": [2.26, 2.34], "H2–Ni(s)": [1.64], "H4–Ni(s)": [1.54], "C7–Si(s)": [1.93], "C9–Ni(s)": [2.16], "C11–Ni(s)": [2.24], "C13–Si(s)": [1.95]}, "own_bonds_Å": {"Si1–H2": 1.64, "Si1–H3": 1.49, "Si1–C5": 1.91, "C5–C7": 1.55, "C7–C9": 1.53, "C9–C11": 1.39, "C5–C13": 1.55, "C11–C13": 1.51}, "bader_charge_e": -1.22, "bader_charges_e": {"Si1": 2.04, "C5": -0.62, "C7": -0.59, "C9": -0.14, "C11": -0.11, "C13": -0.58}, "work_function_eV": {"clean": 5.01, "with_it": 4.32}, "d_band_centre_of_the_bonded_atoms_when_clean_eV": -1.77, "largest_move_of_a_slab_atom_Å": 0.21, "wavenumbers_cm-1": "449i 152 166 201 280 293 316 383 403 428 447 495 597 632 688 714 728 735 798 840 895 904 927 989 1011 1028 1059 1142 1149 1209 1219 1264 1294 1411 1465 1686 2137 2860 2952 2995 3086 3107", "structure_Å": "Si1 0.00 0.00 1.92; H2 -0.14 -1.62 1.69; H3 0.85 -0.05 3.15; H4 0.81 1.95 1.40; C5 -1.78 0.51 2.39; H6 -1.82 0.54 3.50; C7 -2.95 -0.39 1.93; H8 -3.04 -1.34 2.48; C9 -4.15 0.54 2.08; H10 -5.11 0.22 2.49; C11 -3.72 1.85 1.94; H12 -4.30 2.73 2.23; C13 -2.21 1.90 1.84; H14 -1.78 2.73 2.42; Ni(s) 0.20 -1.46 0.10; Ni(s) 0.75 1.12 0.11; Si(s) -3.31 -0.62 0.05; Ni(s) -4.83 1.16 0.12; Si(s) -1.46 2.08 0.05"}}, "run_times": ["a search for a fragment's poses with the learned potential PET-MAD (94 atoms): 1,036 s on 16 vCPUs (Intel Xeon).", "a search for a step's saddles with the learned potential PET-MAD (94 atoms): 1,016 s on 16 vCPUs (Intel Xeon).", "rev-vdW-DF2 search for a saddle and its ends in our DFT code, with the learned potential PET-MAD choosing the steps (94 atoms): 866 s on 16 vCPUs (Intel Xeon).", "rev-vdW-DF2 relaxation of a slab in our DFT code (80 atoms): 40 s on 16 vCPUs (Intel Xeon).", "rev-vdW-DF2 single point on a slab in our DFT code, with a search for lower electronic states, 3 runs (80 to 94 atoms): 38 to 545 s each on 16 vCPUs (Intel Xeon).", "r²SCAN+rVV10 single point on a slab in our DFT code, with a search for lower electronic states, 2 runs (80 to 94 atoms): 477 to 1,062 s each on 16 vCPUs (Intel Xeon).", "optB88-vdW single point on a slab in our DFT code, with a search for lower electronic states, 2 runs (80 to 94 atoms): 35 to 68 s each on 16 vCPUs (AMD EPYC, Intel Xeon).", "RPBE single point on a slab in our DFT code, with a search for lower electronic states, 2 runs (80 to 94 atoms): 28 to 72 s each on 16 vCPUs (AMD EPYC).", "searches for saddles and their ends with a learned potential, and not DFT (94 atoms): 24 s on one shared H100.", "rev-vdW-DF2 force constants of an adsorbate by finite differences in our DFT code, 3 runs (94 atoms): 994 to 1,168 s each on 16 vCPUs (Intel Xeon)."]}